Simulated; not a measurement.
{"formula": "CaZrO3", "space_group": "Cmcm", "property": "spin–orbit splittings at the band edges", "method": {"name": "r²SCAN with spin–orbit coupling", "program": "dft", "known_error": "In our tests on 11 semiconductors with no atom heavier than tellurium, r²SCAN's split-off energies were typically 5% under the measured ones (in Carrier and Wei, arXiv:cond-mat/0403409), while its gaps are usually too narrow, and its spin splittings have had only one test against measurement (Sakano et al., arXiv:1205.3005)."}, "notes": ["The bands, and so the gap, were made self-consistent with spin–orbit coupling, with no atom moved.", "The crystal has an inversion, which with time reversal keeps every level twofold, so no band's spins are split.", "Coordinates of k are in the reciprocal axes of the conventional cell.", "The remaining notes are on the crystal's structure and ground state.", "The gap in r²SCAN is typically 20 to 30% too narrow, by our tests."], "values": {"r²SCAN_gap_without_the_coupling_eV": 3.51, "r²SCAN_gap_with_the_coupling_eV": 3.51, "valence_top_at": "Γ", "conduction_bottom_at": "zone-boundary point k = (0, 1, 0)", "valence_spin_splitting_meV": 0, "valence_spin_splitting_coefficient_α_eV_Å": 0, "conduction_spin_splitting_meV": 0, "conduction_spin_splitting_coefficient_α_eV_Å": 0}, "structure": {"cell": {"a": 3.175, "b": 10.395, "c": 7.657}, "sites": [["Ca", "4c", 0, 0.2601, 0.25], ["Zr", "4a", 0, 0, 0], ["O", "4c", 0, 0.9196, 0.25], ["O", "8f", 0, 0.372, 0.5605]], "relaxed_in": "r²SCAN", "starting_structure": "a calculated one from the Open Quantum Materials Database"}, "ground_state": {"method": "r²SCAN", "program": "dft", "energy_above_hull_meV_per_atom": 57, "magnetic_order": "none"}, "notes_on_the_results": {"notes": ["Without the coupling, neither edge is a threefold level that lies clear of the other bands, so no split-off energy is given.", "The remaining notes are on the crystal's structure and ground state.", "The crystal lies 57 meV per atom above another structure of this formula, a measured one (COD 1532747) in space group Pnma."]}, "run_times": {"this_property": ["r²SCAN+SOC single point with band energies (10 atoms, 80 k-points, with a search for the band edges over many further k-points): 13 s on 16 vCPUs (Intel Xeon)."]}}